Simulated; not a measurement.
{"formula": "Ca6P2NBr3", "space_group": "C2/m", "property": "orbital make-up of the electronic states", "method": {"name": "r²SCAN+rVV10, with Löwdin's projections of the states", "program": "our DFT code", "known_error": "In our tests on 61 crystals, our DFT code and VASP agreed within 0.05 eV on a centre and 1 point on a share nine times in ten, but another choice of orbitals often changes a share by 10 to 60% of itself, and typically moves a centre by 0.1 eV, or by 0.3 for an early metal's d and 0.7 for a metal's p."}, "notes": ["Our DFT code projects the states on free atoms' orbitals, made orthogonal by Löwdin's method, and our own script averages over energy, so counts and shares are approximate.", "A shell's centre is the mean energy of the middle 80% of its filled states, over all its element's atoms, and its marks are the means around their 10% and 90% points. Its count includes its share of the bonds, so a formally empty shell has one too.", "What a shell has below the lowest energy that is counted, as in the 2s bands of N, O and F, is left out, so its count can be short.", "Energies are from the valence-band top, and states are counted down to −12 eV. A shell may have gaps between its marks, so its centre is a mean and needn't be a level. Weight in a distant band can pull a mark far out, and the centre too.", "The shares of the highest filled and the lowest empty state are means over any states that are degenerate with them. Those within 0.3 eV can differ, since a flatter band nearby can outweigh that state.", "The rest of the states lies in shells that aren't named, such as most elements' outer s, or in no orbital, as between the atoms. Most metals' empty p shells aren't projected on, so their neighbours' counts and shares take in part of that weight.", "The empty d shell of Ca is projected on for the shares, and not for the counts.", "The d shell of Ca is wide enough to take in part of the neighbours' states, so its weight in the filled states can be too high.", "These states are calculated without spin–orbit coupling, which would split Br 4p.", "The remaining notes are on the crystal's structure and ground state.", "The gap in r²SCAN+rVV10 is typically 20 to 30% too narrow, by our tests."], "structure": {"cell": {"a": 6.992, "b": 12.117, "c": 7.309, "beta": 108.52}, "sites": [["Ca", "4i", 0.2377, 0, 0.8067], ["Ca", "8j", 0.2153, 0.1508, 0.1941], ["P", "4g", 0, 0.333, 0], ["N", "2a", 0, 0, 0], ["Br", "2d", 0, 0.5, 0.5], ["Br", "4h", 0, 0.1651, 0.5]], "relaxed_in": "r²SCAN+rVV10", "starting_structure": "a calculated one from the Alexandria database"}, "values": {"filled_shells": {"P 3p": {"electrons_per_atom": 5.0, "centre_eV": -0.7, "lower_mark_eV": -1.6, "upper_mark_eV": -0.1}, "N 2p": {"electrons_per_atom": 4.9, "centre_eV": -0.98, "lower_mark_eV": -1.5, "upper_mark_eV": -0.5}, "Br 4p": {"electrons_per_atom": 5.7, "centre_eV": -4.37, "lower_mark_eV": -5.1, "upper_mark_eV": -3.6}}, "shares_within_0.3_eV_of_the_valence_band_top_percent": {"P 3p": 67, "Ca 3d": 25, "N 2p": 5, "Br 4p": 1, "the rest": 2}, "shares_within_0.3_eV_of_the_conduction_band_bottom_percent": {"Ca 3d": 90, "Br 4p": 1, "P 3p": 1, "the rest": 8}, "shares_of_the_highest_filled_state_percent": {"P 3p": 74, "Ca 3d": 24, "the rest": 2}, "shares_of_the_lowest_empty_state_percent": {"Ca 3d": 92, "the rest": 8}}, "ground_state": {"method": "r²SCAN+rVV10", "program": "our DFT code", "energy_above_hull_meV_per_atom": 28, "magnetic_order": "none"}, "run_times": {"this_property": ["Our DFT code, r²SCAN+rVV10 single point with density of states, 2 runs (12 atoms, 100 k-points, 800-point k-mesh for the density of states): 50 to 54 s each on 16 vCPUs (Intel Xeon).", "Of these, the runs added for the analysis of the shells (methods run: r²SCAN+rVV10) used 14 vCPU-minutes.", "Of these, the runs added for the analysis of the band edges (methods run: r²SCAN+rVV10) used 13 vCPU-minutes.", "A calculation may also rest on runs that weren't added for it."]}}